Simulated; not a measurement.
{"material": "amorphous SiO₂/largely crystalline HfO₂ with an oxide layer of 50% Be and 50% La, at 3.6×10¹⁴ cations/cm²", "family": "thinner and thicker dipole layers between amorphous silica and largely crystalline hafnia", "design": {"dopant": "La", "codopant": "Be", "share": 50, "cations": 4}, "added_cations_1e14_per_cm2": {"Be": 1.81, "La": 1.81}, "method": "Learned potentials made this structure. NEP89 quenched the two films, and PET-MAD relaxed them, and then, with every mass set to 25 u, melted the middle of the stack at 5000 K, held it at 3200 K for 4.5 ps, cooled it to 1400 K in 9 ps and then to 100 K, and relaxed it. r²SCAN at 500 eV (PAW, Γ point, dipole correction) then relaxed it for up to 12 steps, towards 0.12 eV/Å. Atoms tagged 0 stayed where the potentials put them, and those tagged 2 moved as one body. The undoped stacks' and crystalline oxides' values were calculated beforehand in the DFT code, with the same PAW files. A threshold shift is the vacuum step of a blank, which is the same stack with a layer of HfO₂, less this stack's. The blank's layer has as many cations as this one. What HSE06 adds to the blank is taken from a blank with eight. No cell was tested for whether bonds still join the silica to the hafnia.", "check_against_measurements": "At this dose the method failed its check. With La, Al and Y, mean shifts from the blank were 0.165 V off, where predicting no shift gives 0.166, though the three came out in the measured order. From the stack with no layer, which wasn't the check's zero, they were 0.05 V off. The measured values were interpolated or scaled from other doses, and the other elements and quantities are unchecked at this one. No measured shift was compared for Be. Measured with La alone, in other stacks: −55 mV for each 10¹⁴/cm² (Suarez-Segovia et al., IEEE Electron Device Letters), and −0.35 V from a cap of unknown dose (Sato et al., VLSI Symposium 2008).", "limits": "There is no silicon channel, gate metal or fixed charge, and the layer was put at the interface by hand. The potentials have no explicit long-range electrostatics. PET-MAD's energies favour large dipoles more than r²SCAN's do, so it probably exaggerates differences between layers. The slab's free faces can set its gap. The melt's height is fixed by an assumed volume for each oxide, which the added thickness mostly repeats.", "note": "This is one small glass. Its step scatters from glass to glass by 0.6 to 1.2 V, depending on the layer, so only the mean of many is a prediction. A state's shares are as the DFT code divides it among the atoms, and another division would give other shares.", "zero_of_the_shifts": "The blank only adds HfO₂ to HfO₂, which should shift nothing, yet its vacuum step lies 0.21 ± 0.05 V from that of the stack with no layer, for an unknown cause. So the zero of these shifts is unsure by about that much, and those from the blank were mostly more negative than the measured ones.", "threshold_shift_of_all_cells_V": {"mean": -0.301, "standard_error": 0.077, "cells": 127, "mean_from_the_stack_with_no_layer": -0.089}, "r2SCAN": {"vacuum_step_hafnia_less_silica_eV": -1.455, "slab_gap_eV": 3.734, "highest_filled_state_shares": {"O": 0.94, "Si": 0.01, "Hf": 0.04, "La": 0.0, "Be": 0.0}, "lowest_empty_state_shares": {"O": 0.45, "Si": 0.0, "Hf": 0.55, "La": 0.0, "Be": 0.0}, "threshold_shift_V": -0.536, "largest_force_left_eV_per_angstrom": 0.085, "dopants": {"Be": {"effective_coordination_number": 3.07, "oxygen_bond_angstrom": 1.583, "share_of_its_oxygens_on_Si": 0.5, "share_of_its_oxygens_on_Hf": 0.67}, "La": {"effective_coordination_number": 5.13, "oxygen_bond_angstrom": 2.424, "share_of_its_oxygens_on_Si": 0.58, "share_of_its_oxygens_on_Hf": 0.83}}, "Si_O_Si_bridges": 39, "oxygens_on_one_Si": 18, "O_O_bonds": 0}, "structure_from_the_learned_potentials": {"cell_angstrom": [10.5, 10.5, 28.0], "elements": "O O O Si O O O Si Si Si O O O O Si O O O O O O O O O O Si Si O O O Si Si O Si O O Si O O O Si Si Si O Si O O Si O O O O O O O O Si O Si O O Si Si O Si O Si Si O Si O O O Hf O O Hf O O Hf O O O Hf O O Hf Hf Hf O O Hf Hf O O O Hf Hf O O O O O O O Hf O Hf Hf Hf O O O O O O O Hf O O Hf O O Hf O Hf O O O Hf Hf O Hf O O O O O O O O Hf Hf O La O O O Be La O O Be", "tags": "100111011010110110000010100110101110001000001010011100100010110000110111221221111112122221112211212222122111121212221111221121111111212112222121111111111", "positions_angstrom": [[8.328, 9.963, 12.079], [8.244, 7.063, 5.319], [1.873, 1.411, 7.138], [3.736, 5.531, 11.115], [3.534, 8.21, 13.867], [2.57, 6.158, 10.193], [1.326, 9.439, 7.407], [6.836, 6.159, 10.985], [9.982, 2.682, 9.779], [7.905, 9.722, 8.614], [7.234, 2.405, 12.18], [9.821, 8.393, 6.597], [7.354, 7.624, 11.44], [6.52, 6.818, 14.502], [4.308, 3.884, 6.527], [2.895, 3.628, 14.438], [6.104, 2.844, 9.829], [9.495, 9.501, 8.944], [7.973, 9.884, 5.404], [5.726, 4.216, 5.804], [7.394, 2.097, 5.671], [3.8, 10.243, 7.632], [9.779, 1.457, 13.082], [7.485, 3.846, 7.72], [7.398, 5.886, 9.49], [7.238, 3.66, 6.108], [0.405, 1.994, 6.887], [8.884, 1.576, 10.498], [8.04, 3.798, 14.294], [1.698, 5.361, 7.874], [0.878, 8.464, 17.31], [2.68, 9.256, 8.255], [3.84, 3.938, 10.737], [1.806, 9.606, 11.4], [9.231, 4.114, 9.652], [7.784, 0.582, 7.733], [1.443, 4.853, 6.344], [3.001, 4.612, 5.833], [5.539, 3.968, 13.38], [8.394, 4.509, 5.329], [8.338, 4.94, 8.578], [3.43, 1.327, 7.528], [1.965, 6.646, 8.813], [0.536, 7.417, 8.87], [7.066, 9.204, 11.408], [4.382, 4.26, 8.131], [0.762, 2.742, 10.69], [0.031, 8.687, 8.0], [7.431, 8.528, 7.576], [2.36, 9.554, 9.862], [2.811, 0.021, 12.343], [5.054, 6.086, 18.672], [0.649, 3.451, 6.251], [0.347, 5.81, 5.54], [6.967, 9.771, 9.89], [4.195, 2.248, 6.44], [9.213, 5.822, 5.855], [9.158, 5.789, 7.482], [7.091, 3.781, 12.955], [9.852, 1.128, 6.007], [1.044, 1.602, 15.097], [6.114, 7.956, 15.57], [8.248, 0.815, 6.18], [3.086, 7.684, 8.194], [8.273, 8.459, 6.16], [10.147, 2.132, 8.283], [2.422, 7.211, 13.254], [4.609, 3.241, 9.433], [3.798, 1.894, 9.0], [9.436, 0.588, 11.785], [1.657, 8.135, 12.105], [5.215, 6.161, 10.921], [9.171, 1.056, 20.405], [5.247, 9.892, 21.106], [2.297, 4.706, 17.075], [3.973, 2.75, 22.304], [5.446, 6.213, 20.793], [5.248, 9.481, 19.04], [9.552, 7.945, 20.011], [2.649, 3.573, 18.536], [1.448, 6.531, 14.377], [2.905, 1.919, 17.419], [8.363, 9.67, 18.461], [2.866, 7.775, 22.05], [10.089, 4.164, 16.171], [1.079, 4.426, 20.611], [5.34, 2.68, 20.763], [7.8, 1.013, 21.942], [0.409, 6.422, 20.593], [5.659, 9.594, 12.054], [9.844, 1.485, 16.944], [7.984, 0.899, 17.509], [2.626, 4.429, 21.913], [3.427, 9.73, 22.498], [8.988, 3.825, 20.161], [7.267, 6.94, 19.752], [0.008, 2.624, 20.87], [4.508, 0.713, 18.233], [6.046, 8.161, 21.595], [6.895, 6.0, 22.291], [3.833, 4.333, 20.268], [6.361, 4.398, 20.386], [7.86, 1.077, 15.423], [8.76, 9.534, 21.904], [1.172, 8.37, 21.14], [6.214, 4.489, 18.073], [0.732, 2.835, 18.778], [4.45, 9.902, 13.505], [9.517, 4.046, 18.137], [8.022, 7.634, 21.465], [4.976, 1.17, 14.505], [9.169, 2.683, 22.423], [4.924, 2.806, 18.688], [1.496, 2.759, 22.476], [1.597, 6.184, 22.354], [1.15, 0.767, 20.935], [7.932, 5.462, 17.445], [8.473, 7.598, 18.208], [5.455, 4.158, 16.341], [10.067, 7.581, 16.922], [10.258, 9.863, 20.342], [3.9, 7.803, 20.392], [3.2, 9.926, 17.566], [9.562, 2.334, 14.935], [6.184, 0.07, 22.681], [4.715, 3.138, 14.884], [4.796, 7.723, 16.454], [5.992, 0.72, 16.944], [2.018, 7.546, 18.027], [3.98, 8.019, 18.198], [1.295, 0.693, 16.85], [1.202, 9.39, 16.016], [7.933, 4.326, 21.789], [0.568, 9.735, 18.416], [6.464, 0.952, 20.377], [10.156, 5.788, 18.826], [0.294, 3.815, 13.815], [6.694, 2.765, 22.272], [9.325, 6.059, 21.801], [3.85, 0.954, 20.428], [4.052, 6.041, 22.312], [1.406, 4.717, 15.217], [2.726, 1.149, 22.074], [7.43, 7.966, 16.53], [8.478, 6.033, 15.136], [0.372, 10.4, 11.385], [7.738, 2.892, 18.029], [5.989, 9.447, 14.867], [7.195, 2.288, 10.698], [1.645, 2.33, 12.703], [3.161, 5.895, 12.584], [7.46, 5.112, 12.059], [6.326, 0.482, 15.361]]}, "structure_after_r2SCAN": {"cell_angstrom": [10.5, 10.5, 28.0], "elements": "O O O Si O O O Si Si Si O O O O Si O O O O O O O O O O Si Si O O O Si Si O Si O O Si O O O Si Si Si O Si O O Si O O O O O O O O Si O Si O O Si Si O Si O Si Si O Si O O O Hf O O Hf O O Hf O O O Hf O O Hf Hf Hf O O Hf Hf O O O Hf Hf O O O O O O O Hf O Hf Hf Hf O O O O O O O Hf O O Hf O O Hf O Hf O O O Hf Hf O Hf O O O O O O O O Hf Hf O La O O O Be La O O Be", "tags": "100111011010110110000010100110101110001000001010011100100010110000110111221221111112122221112211212222122111121212221111221121111111212112222121111111111", "positions_angstrom": [[8.283, 10.033, 12.099], [8.244, 7.063, 5.319], [1.873, 1.411, 7.138], [3.746, 5.58, 11.101], [3.506, 8.385, 13.833], [2.54, 6.151, 10.199], [1.326, 9.439, 7.407], [6.818, 6.247, 10.917], [9.97, 2.691, 9.772], [7.905, 9.722, 8.614], [7.238, 2.541, 12.184], [9.821, 8.393, 6.597], [7.305, 7.715, 11.39], [6.404, 7.061, 14.456], [4.308, 3.884, 6.527], [2.815, 3.813, 14.4], [6.096, 2.863, 9.833], [9.495, 9.501, 8.944], [7.973, 9.884, 5.404], [5.726, 4.216, 5.804], [7.394, 2.097, 5.671], [3.8, 10.243, 7.632], [9.734, 1.534, 13.095], [7.485, 3.846, 7.72], [7.413, 5.937, 9.448], [7.238, 3.66, 6.108], [0.405, 1.994, 6.887], [8.855, 1.621, 10.507], [7.968, 3.995, 14.276], [1.698, 5.361, 7.874], [0.706, 8.673, 17.253], [2.68, 9.256, 8.255], [3.844, 3.976, 10.745], [1.771, 9.701, 11.369], [9.215, 4.121, 9.66], [7.784, 0.582, 7.733], [1.443, 4.853, 6.344], [3.001, 4.612, 5.833], [5.493, 4.143, 13.289], [8.394, 4.509, 5.329], [8.338, 4.94, 8.578], [3.43, 1.327, 7.528], [1.965, 6.646, 8.813], [0.536, 7.417, 8.87], [7.025, 9.293, 11.395], [4.382, 4.26, 8.131], [0.761, 2.759, 10.665], [0.031, 8.687, 8.0], [7.431, 8.528, 7.576], [2.34, 9.609, 9.844], [2.753, 0.158, 12.292], [4.865, 6.334, 18.629], [0.649, 3.451, 6.251], [0.347, 5.81, 5.54], [6.957, 9.841, 9.875], [4.195, 2.248, 6.44], [9.213, 5.822, 5.855], [9.158, 5.789, 7.482], [7.06, 3.933, 12.917], [9.852, 1.128, 6.007], [0.953, 1.827, 15.103], [5.967, 8.174, 15.542], [8.248, 0.815, 6.18], [3.086, 7.684, 8.194], [8.273, 8.459, 6.16], [10.147, 2.132, 8.283], [2.439, 7.34, 13.215], [4.6, 3.252, 9.439], [3.798, 1.894, 9.0], [9.403, 0.652, 11.804], [1.65, 8.228, 12.063], [5.202, 6.222, 10.814], [8.969, 1.317, 20.368], [5.046, 10.154, 21.069], [2.16, 4.901, 17.044], [3.772, 3.011, 22.266], [5.245, 6.474, 20.756], [5.046, 9.729, 19.004], [9.352, 8.208, 19.992], [2.449, 3.809, 18.537], [1.434, 6.666, 14.312], [2.688, 2.131, 17.487], [8.21, 9.921, 18.432], [2.665, 8.036, 22.013], [9.962, 4.385, 16.138], [0.877, 4.687, 20.573], [5.139, 2.941, 20.726], [7.599, 1.274, 21.904], [0.208, 6.683, 20.556], [5.624, 9.705, 12.033], [9.692, 1.673, 16.894], [7.825, 1.151, 17.474], [2.425, 4.69, 21.876], [3.226, 9.991, 22.461], [8.788, 4.097, 20.124], [7.07, 7.193, 19.711], [-0.193, 2.885, 20.833], [4.328, 0.956, 18.189], [5.845, 8.422, 21.558], [6.694, 6.262, 22.253], [3.632, 4.594, 20.23], [6.16, 4.66, 20.349], [7.699, 1.316, 15.384], [8.559, 9.795, 21.866], [0.971, 8.632, 21.103], [6.03, 4.732, 18.032], [0.504, 3.104, 18.75], [4.395, 10.082, 13.45], [9.326, 4.312, 18.097], [7.82, 7.896, 21.428], [4.836, 1.385, 14.43], [8.968, 2.944, 22.386], [4.746, 3.062, 18.645], [1.294, 3.02, 22.438], [1.396, 6.445, 22.317], [0.949, 1.028, 20.898], [7.765, 5.693, 17.412], [8.309, 7.822, 18.189], [5.335, 4.369, 16.282], [9.891, 7.8, 16.87], [10.057, 10.124, 20.304], [3.699, 8.064, 20.354], [3.056, 10.161, 17.459], [9.447, 2.52, 14.905], [5.983, 0.331, 22.644], [4.644, 3.357, 14.798], [4.637, 7.93, 16.401], [5.826, 0.976, 16.909], [1.861, 7.767, 17.961], [3.812, 8.249, 18.142], [1.147, 0.882, 16.83], [1.017, 9.598, 15.957], [7.731, 4.588, 21.751], [0.406, 9.932, 18.377], [6.262, 1.213, 20.339], [9.938, 6.066, 18.794], [0.198, 3.965, 13.778], [6.493, 3.026, 22.234], [9.124, 6.32, 21.764], [3.649, 1.215, 20.39], [3.85, 6.302, 22.275], [1.302, 4.879, 15.171], [2.525, 1.41, 22.037], [7.262, 8.176, 16.521], [8.362, 6.287, 15.104], [0.318, 10.45, 11.375], [7.572, 3.137, 17.997], [5.869, 9.676, 14.866], [7.199, 2.355, 10.709], [1.578, 2.434, 12.718], [3.229, 6.045, 12.565], [7.455, 5.238, 12.011], [6.178, 0.716, 15.339]]}, "run_times": ["melt and quench of 2 cells with the learned potential PET-MAD, 64 runs (153 atoms): 1,815 to 4,744 s each on 4 vCPUs (AMD EPYC, Intel Xeon).", "r²SCAN relaxation, 127 runs (153 atoms): 96 to 649 s each on 16 vCPUs (AMD EPYC, Intel Xeon).", "HSE06 single point, 4 runs (153 atoms): 370 to 755 s each on 16 vCPUs (AMD EPYC, Intel Xeon)."]}